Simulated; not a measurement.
{"formula": "LaAgAs2", "space_group": "Fmm2", "property": "relaxed structure and formation energy", "method": {"name": "r²SCAN", "program": "dft", "known_error": "On compounds other than oxides and halides in our tests, it missed measured formation enthalpies by 0.06 eV per atom and volumes by 1.6% on average. Its competing phases and elements may have used any of our builds. Put on one zero, their energies agreed within 0.13 meV per atom in nine of ten, but about one magnetic run in fifty ended in another state."}, "notes": ["A learned potential took the relaxation's first steps, and DFT finished it. No distortion of lower symmetry was looked for, except any that an order of spins or orbitals brings, so the crystal may be unstable against one.", "The hull is built from a list of measured and predicted phases of these elements, in the same method. Most of those were relaxed by a learned potential and then loosely by DFT, which in a few left the potential's cell as it was.", "In our tests the cohesive energies of 22 transition metals missed by 0.4 eV per atom on average, and a compound carries its elements' errors in proportion.", "The states at the Fermi level are averaged over about 0.1 eV.", "A label such as As1 counts that element's sites, in the structure's order.", "The formation energy is relative to double hcp La, fcc Ag and black As (not its usual form)."], "values": {"formation_energy_eV_per_atom": -0.946, "energy_above_hull_meV_per_atom": 14, "cohesive_energy_eV_per_atom": 4.08, "band_gap_eV": 0.0, "states_at_fermi_level_per_eV_per_atom": 0.18, "unenhanced_sommerfeld_coefficient_mJ_per_K2_per_mol_of_atoms": 0.41, "density_g_per_cm3": 7.22, "volume_Å3_per_atom": 22.81, "magnetic_order": "none", "dimensions_of_bonding": 3, "is_polar": true, "nearest_neighbours_Å": {"As–As": 2.5, "Ag–As": 2.76, "La–As": 3.09}, "neighbours": {"La": "8 As at 3.09 to 3.28 Å and 4 Ag at 3.56 Å", "Ag": "4 As at 2.76 Å, 4 Ag (2 at 2.90 and 2 at 2.91 Å) and 4 La at 3.56 Å [AgAs₄ tetrahedron, angles 96 to 117°]", "As1": "4 Ag at 2.76 Å and 4 La (2 at 3.09 and 2 at 3.10 Å)", "As2": "3 As (1 at 2.50 and 2 at 2.93 Å) and 4 La (2 at 3.20 and 2 at 3.28 Å)"}, "lowest_mixture_of_other_formulas": [{"formula": "LaAs2", "space_group": "P2_1/c", "share_of_atoms": 0.75, "formation_energy_eV_per_atom": -1.237, "structure_is_from": "the Materials Project"}, {"formula": "Ag", "share_of_atoms": 0.25}], "energy_above_that_mixture_meV_per_atom": -18}, "measured": ["Measured on AgAs2La (Pbcm): Sommerfeld coefficient 0.3 mJ/(K² mol of atoms) (from 2 to about 6 K, from the heat capacity, on a single crystal).", "Measured on AgAs2La (Pbcm): band gap 0 eV (a metal, no gap)."], "structure": {"cell": {"a": 5.824, "b": 21.588, "c": 5.806}, "sites": [["La", "8c", 0, 0.1154, 0], ["Ag", "8b", 0.25, 0.25, 0.2484], ["As", "8c", 0, 0.1648, 0.4997], ["As", "8d", 0.2145, 0, 0.2692]], "relaxed_in": "r²SCAN", "before_relaxation": {"source": "a guess, made by putting other elements into another crystal's structure, and relaxing or resizing it with learned potentials", "space_group": "Fmm2", "cell": {"a": 5.816, "b": 21.326, "c": 5.83}, "sites": [["La", "8c", 0, 0.1143, 0], ["Ag", "8b", 0.25, 0.25, 0.2466], ["As", "8c", 0, 0.1642, 0.5002], ["As", "8d", 0.2132, 0, 0.2699]]}}, "notes_on_the_results": {"notes": ["Through its 8 As, La shares faces with 5 La, edges with 4 Ag, and corners with 8 La and 8 Ag. Through its 4 As, Ag shares edges with 4 La and 4 Ag, and corners with 8 La and 4 Ag (Ag–As–Ag 96°).", "The crystal lies 14 meV per atom above another structure of this formula, one from the Materials Project in space group Pbcm. That structure has a formation energy of −0.960 eV per atom and 23.0 Å³ per atom, and is listed with 32 atoms in its primitive cell. On its own mesh of k-points, that structure's gap is zero in r²SCAN.", "The relaxed crystal is itself among the listed phases, one built by analogy.", "No lower state came from starting with parallel spins.", "It has no gap, as the valence and conduction bands overlap, by at least 0.69 eV."]}, "run_times": {"relaxation_and_ground_state": ["The learned potential PET-MAD, first guess at the structure, which DFT may not use (8 atoms): 9 s on 4 vCPUs (AMD EPYC).", "r²SCAN single point, 5 runs (8 atoms): from 28 s (200 k-points, light settings) to 65 s (576 k-points) on 4 vCPUs (Intel Xeon), summing to 3.5 min.", "r²SCAN relaxation (8 atoms, 200 k-points, 6 steps): 11 s on 16 vCPUs (AMD EPYC).", "r²SCAN single point with band energies, 2 runs (8 atoms, 256 k-points): 41 s (bands at 212 k-points) and 77 s (bands at 701 k-points) on 16 vCPUs (Intel Xeon).", "r²SCAN single point with band energies, 2 runs (8 atoms, 256 k-points): 31 s (bands at 25 k-points) and 42 s (bands at 15 k-points) on 4 vCPUs (Intel Xeon).", "Together these used 54 vCPU-minutes."]}}